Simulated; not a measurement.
{"material": "HfO2 with Tm on 6.25% of the cation sites and compensating vacancies on 1.56% of the O sites, stress-free", "series": ["HfO2 with 2 X on cation sites and 1 anion vacancy, in a cell of 32 formula units, stress-free: the element X changes", "Fluorite oxides with 2 Tm on cation sites and 1 anion vacancy, in a cell of 32 formula units, stress-free: the host changes", "HfO2 with 2n Tm on cation sites and n anion vacancies, in a cell of 32 formula units, stress-free: the number n changes"], "method": "Plane-wave PAW DFT in our DFT code, with static nuclei, in a neutral periodic cell of 32 formula units, Hf30Tm2O63. Structures were searched with the learned potential PET-MAD, which also proposed the steps, and relaxed on r²SCAN+rVV10's forces at the k-point (¼, ¼, ¼). Values in r²SCAN, PBEsol and LDA are each relaxed again in that functional, on its own lattice, and HSE06's are single points on the r²SCAN+rVV10 structures. Energies, gaps and charges are taken on four k-points that include Γ, after a search for lower electronic states, which also tries spin in the main method, and in the others if the gap is narrow. A gap is between the last filled and the first empty level there, a defect's included. The smooth cutoff is centred at 570 eV, or 510 eV in HSE06. The cell's edges are free and its angles held, but for the monoclinic phase's own. The polar phase's long axis is a, its polar and spacer layers alternate along b, and its polar axis is c. Space groups are those of the pure oxides. Each phase was tested for a plateau by relaxing its atoms further, towards 0.001 eV/Å, and then its cell if they moved, and any fall of over 0.5 meV per formula unit was kept. The cations are in one fixed quasi-random arrangement. The 4f shell of Tm is held in the core. Coordinations are Hoppe's effective ones, with their weighted bond lengths. PET-MAD tried each compensating vacancy or guest anion on each site in turn, separately in each stress-free phase. The search for the tetragonal phase leans against forms in which Hf and Zr lose their eighth bond, and of two searches for a sevenfold phase, one that keeps it whole is preferred to one that half collapses. Two cells' levels are lined up by the mean electrostatic potential at their O atoms. There is no vibrational, surface or interface energy.", "known_errors": ["The checks against measurements give mean differences, for r²SCAN+rVV10 unless another method is named. Our marks were set beforehand. A value's is in brackets, and changes between compositions or stresses have to be within 50% of their size, with 80% going the right way.", "The polar phase's lattice constants, against measured ones of HfO2 with Ce, Y or Zr and of ZrO2: 0.6% off on 16 values (mark 1%). This met our marks.", "The HSE06 gap, against a film of Hf0.5Zr0.5O2: 6% too high on 1 value (mark 10%). This met our marks.", "The tetragonal phase's energy over the monoclinic's at 0 K, against the heats of that change in hot HfO2 and ZrO2: 28% too high on 2 values (mark 30%); the change is 98% off. This missed our marks.", "Whether the dopants with which one lab found a high remanent polarisation (Y, La, Sr, Ba, Nd, Sm and Er) favour polar over monoclinic HfO2, at 6.25%, more than those with a low one (Al, Ga, In, Mg, Co and Ni): 42 of 42 pairs go the right way. This met our marks. The order within either group wasn't tested.", "Which way HfO2's phases move with more Y, Sr, Ba, Mg or Ce, against experiment: 5 of 6 go the right way. This met our marks. The wrong one is Mg's.", "Other dopants weren't checked, nor the effects of vacancies or strain.", "VASP's r²SCAN+rVV10 differs by 6% on 23 energies (of 36 meV per formula unit on average).", "In undoped crystals, on 33 energies (of 47 meV per formula unit on average), the differences from the RPA are 6% for r²SCAN+rVV10, 33% for r²SCAN, 13% for PBEsol, 35% for LDA and 50% for HSE06.", "A doped cell's stress-free phases are searched twice, the second time harder. So a lower form may remain.", "Another quasi-random arrangement of the dopants changed 84 energies between phases by 24% on average, and 28 meV per formula unit at most."], "doubts": ["Some of these results are doubtful; see the notes after them."], "energy_over_the_polar_phase_meV_per_formula_unit": {"monoclinic (P2₁/c)": {"r²SCAN+rVV10": -36.1, "r²SCAN": -52.8, "PBEsol": -52.1, "LDA": -41.0, "HSE06": -61.0, "methods_agree_on_the_sign": "yes"}, "antipolar orthorhombic (Pbca)": {"r²SCAN+rVV10": -15.1, "r²SCAN": -12.3, "PBEsol": -10.7, "LDA": -10.4, "HSE06": -9.1, "methods_agree_on_the_sign": "yes"}, "tetragonal (P4₂/nmc)": {"r²SCAN+rVV10": 42.2, "r²SCAN": 44.4, "PBEsol": 39.2, "LDA": 27.6, "HSE06": 40.4, "methods_agree_on_the_sign": "yes"}, "non-polar orthorhombic (Pbcn)": {"r²SCAN+rVV10": 92.0, "r²SCAN": 50.2, "PBEsol": 86.8, "HSE06": 29.6, "methods_agree_on_the_sign": "yes among these, but there is no value in LDA"}}, "lowest_of_these": {"r²SCAN+rVV10": "monoclinic", "r²SCAN": "monoclinic", "PBEsol": "monoclinic", "LDA": "monoclinic", "HSE06": "monoclinic"}, "r²SCAN+rVV10_over_the_polar_phase_in_two_other_quasi_random_arrangements_searched_once_meV_per_formula_unit": [{"monoclinic": -41.2, "antipolar": -19.8, "tetragonal": 36.8, "Pbcn": 75.5}, {"monoclinic": -36.8, "antipolar": -16.4, "tetragonal": 39.6, "Pbcn": 82.0}], "changes": {"from": "HfO2, stress-free", "the monoclinic (P2₁/c) phase's energy over the polar phase's, in meV per formula unit": {"r²SCAN+rVV10": 8.1, "r²SCAN": 8.9, "PBEsol": 8.7, "LDA": 8.6, "HSE06": 8.3, "methods_agree_on_the_sign": "yes"}, "the antipolar orthorhombic (Pbca) phase's energy over the polar phase's, in meV per formula unit": {"r²SCAN+rVV10": 4.7, "r²SCAN": 3.7, "PBEsol": 6.0, "LDA": 8.2, "HSE06": 4.3, "methods_agree_on_the_sign": "yes"}, "the tetragonal (P4₂/nmc) phase's energy over the polar phase's, in meV per formula unit": {"r²SCAN+rVV10": -39.1, "r²SCAN": -38.3, "PBEsol": -36.1, "LDA": -40.7, "HSE06": -36.8, "methods_agree_on_the_sign": "yes"}, "the non-polar orthorhombic (Pbcn) phase's energy over the polar phase's, in meV per formula unit": {"r²SCAN+rVV10": 26.1, "r²SCAN": 29.8, "PBEsol": 24.2, "HSE06": 33.7, "methods_agree_on_the_sign": "yes among these, but there is no value in LDA"}, "the polar phase's gap, in eV": {"r²SCAN+rVV10": -1.17, "r²SCAN": -1.08, "PBEsol": -0.96, "LDA": -1.0, "HSE06": -1.2, "methods_agree_on_the_sign": "yes"}, "the polar phase's last filled and first empty levels, in eV": {"HSE06": [0.02, -1.19]}}, "phases": {"polar orthorhombic (Pca2₁)": {"search": "PET-MAD relaxed 91 starts, of which 91 kept this phase, and r²SCAN+rVV10 refined 18.", "r²SCAN+rVV10": {"a_b_c_A": [5.242, 5.031, 5.07], "volume_per_cation_site_A3": 33.42, "by_element": {"Tm": {"coordination": 6.3, "bond_A": 2.235, "bader_charge_e": 2.2}, "Hf": {"coordination": 6.7, "bond_A": 2.129, "bader_charge_e": 2.73}, "O": {"coordination": 3.4, "bond_A": 2.132, "bader_charge_e": -1.37}}, "mean_anion_shifts_from_fluorite_A": {"tetragonal_along_a": 0.342, "polar_along_c": 0.273, "antipolar_along_c": 0.273}, "rms_shift_from_the_pure_phase_A": 0.09}, "r²SCAN": {"a_b_c_A": [5.257, 5.044, 5.085]}, "PBEsol": {"a_b_c_A": [5.239, 5.031, 5.068]}, "LDA": {"a_b_c_A": [5.191, 4.99, 5.023]}, "gap_eV": {"r²SCAN+rVV10": 3.81, "r²SCAN": 3.9, "PBEsol": 3.42, "LDA": 3.37, "HSE06": 4.94}, "lowest_sites_found": [{"what": "anion vacancy", "bonded_sites": ["Hf", "Hf", "Tm"], "nearest_dopant_A": 2.0}]}, "monoclinic (P2₁/c)": {"search": "PET-MAD relaxed 91 starts, of which 91 kept this phase, and r²SCAN+rVV10 refined 15.", "r²SCAN+rVV10": {"a_b_c_A": [5.274, 5.109, 5.196], "angles_deg": [90.0, 90.0, 99.2], "volume_per_cation_site_A3": 34.55, "by_element": {"Tm": {"coordination": 6.3, "bond_A": 2.218, "bader_charge_e": 2.19}, "Hf": {"coordination": 6.7, "bond_A": 2.125, "bader_charge_e": 2.72}, "O": {"coordination": 3.4, "bond_A": 2.13, "bader_charge_e": -1.36}}}, "r²SCAN": {"a_b_c_A": [5.305, 5.132, 5.197], "angles_deg": [90.0, 90.0, 99.4]}, "PBEsol": {"a_b_c_A": [5.283, 5.115, 5.19], "angles_deg": [90.0, 90.0, 99.6]}, "LDA": {"a_b_c_A": [5.228, 5.067, 5.153], "angles_deg": [90.0, 90.0, 99.5]}, "gap_eV": {"r²SCAN+rVV10": 4.0, "r²SCAN": 4.07, "PBEsol": 3.58, "LDA": 3.52, "HSE06": 5.13}, "last_filled_and_first_empty_levels'_shifts_from_the_polar_phase_eV": {"HSE06": [0.02, 0.21]}, "lowest_sites_found": [{"what": "anion vacancy", "bonded_sites": ["Hf", "Hf", "Tm"], "nearest_dopant_A": 2.1}]}, "antipolar orthorhombic (Pbca)": {"search": "PET-MAD relaxed 91 starts, of which 91 kept this phase, and r²SCAN+rVV10 refined 14.", "r²SCAN+rVV10": {"a_b_c_A": [5.232, 5.019, 5.064], "volume_per_cation_site_A3": 33.25, "by_element": {"Tm": {"coordination": 6.9, "bond_A": 2.266, "bader_charge_e": 2.22}, "Hf": {"coordination": 6.7, "bond_A": 2.127, "bader_charge_e": 2.73}, "O": {"coordination": 3.4, "bond_A": 2.132, "bader_charge_e": -1.37}}}, "r²SCAN": {"a_b_c_A": [5.242, 5.035, 5.08]}, "PBEsol": {"a_b_c_A": [5.23, 5.019, 5.063]}, "LDA": {"a_b_c_A": [5.187, 4.976, 5.017]}, "gap_eV": {"r²SCAN+rVV10": 4.34, "r²SCAN": 4.41, "PBEsol": 3.84, "LDA": 3.81, "HSE06": 5.44}, "last_filled_and_first_empty_levels'_shifts_from_the_polar_phase_eV": {"HSE06": [-0.13, 0.37]}, "lowest_sites_found": [{"what": "anion vacancy", "bonded_sites": ["Hf", "Hf", "Hf", "Hf"], "nearest_dopant_A": 4.1}]}, "tetragonal (P4₂/nmc)": {"search": "PET-MAD relaxed 107 starts, of which 107 kept this phase, and r²SCAN+rVV10 refined 18.", "r²SCAN+rVV10": {"a_b_c_A": [5.151, 5.062, 5.068], "volume_per_cation_site_A3": 33.03, "by_element": {"Tm": {"coordination": 7.7, "bond_A": 2.297, "bader_charge_e": 2.23}, "Hf": {"coordination": 6.7, "bond_A": 2.142, "bader_charge_e": 2.74}, "O": {"coordination": 3.4, "bond_A": 2.15, "bader_charge_e": -1.37}}, "rms_shift_from_the_pure_phase_A": 0.13, "share_of_Hf_and_Zr_with_eight_bonds_of_those_that_vacancies_allow": 0.99}, "r²SCAN": {"a_b_c_A": [5.184, 5.099, 5.078]}, "PBEsol": {"a_b_c_A": [5.142, 5.059, 5.067]}, "LDA": {"a_b_c_A": [5.081, 5.017, 5.025]}, "gap_eV": {"r²SCAN+rVV10": 4.92, "r²SCAN": 4.95, "PBEsol": 4.36, "LDA": 4.27, "HSE06": 6.05}, "last_filled_and_first_empty_levels'_shifts_from_the_polar_phase_eV": {"HSE06": [-0.09, 1.02]}, "lowest_sites_found": [{"what": "anion vacancy", "bonded_sites": ["Hf", "Hf", "Hf", "Hf"], "nearest_dopant_A": 4.0}]}, "non-polar orthorhombic (Pbcn)": {"search": "PET-MAD relaxed 91 starts, of which 91 kept this phase, and r²SCAN+rVV10 refined 11.", "r²SCAN+rVV10": {"a_b_c_A": [5.659, 4.95, 5.202], "volume_per_cation_site_A3": 36.43, "by_element": {"Tm": {"coordination": 5.4, "bond_A": 2.199, "bader_charge_e": 2.21}, "Hf": {"coordination": 5.7, "bond_A": 2.078, "bader_charge_e": 2.73}, "O": {"coordination": 2.9, "bond_A": 2.083, "bader_charge_e": -1.37}}}, "r²SCAN": {"a_b_c_A": [5.721, 4.936, 5.234]}, "PBEsol": {"a_b_c_A": [5.68, 4.943, 5.206]}, "gap_eV": {"r²SCAN+rVV10": 3.89, "r²SCAN": 3.94, "PBEsol": 3.56, "HSE06": 5.02}, "last_filled_and_first_empty_levels'_shifts_from_the_polar_phase_eV": {"HSE06": [-0.32, -0.24]}, "lowest_sites_found": [{"what": "anion vacancy", "bonded_sites": ["Hf", "Hf", "Tm"], "nearest_dopant_A": 2.0}]}}, "r²SCAN+rVV10_structure_of_the_polar_phase": {"cell_A": [[10.484, 0.0, 0.0], [0.0, 10.061, 0.0], [0.0, 0.0, 10.139]], "fractional_positions": {"Tm": "0.0130 0.0053 0.0021; 0.2323 0.5165 0.2572", "Hf": "0.0159 0.0092 0.4983; 0.9827 0.2438 0.2498; 0.9814 0.2415 0.7502; 0.0165 0.5092 0.0004; 0.0157 0.5092 0.5027; 0.9836 0.7422 0.2495; 0.9826 0.7397 0.7501; 0.2337 0.0125 0.2529; 0.2316 0.0051 0.7459; 0.2596 0.2316 0.9819; 0.2648 0.2406 0.5020; 0.2334 0.5087 0.7497; 0.2658 0.7420 0.9985; 0.2663 0.7443 0.5023; 0.5165 0.0083 0.0027; 0.5175 0.0061 0.5031; 0.5015 0.2357 0.2588; 0.4852 0.2411 0.7512; 0.5141 0.5098 0.9967; 0.5137 0.5121 0.4967; 0.4836 0.7438 0.2489; 0.4839 0.7410 0.7504; 0.7394 0.0071 0.2501; 0.7338 0.0082 0.7517; 0.7663 0.2428 0.0003; 0.7682 0.2421 0.5019; 0.7320 0.5116 0.2492; 0.7319 0.5085 0.7480; 0.7671 0.7384 0.9964; 0.7666 0.7420 0.5002", "O": "0.1422 0.1530 0.1269; 0.1174 0.1489 0.3747; 0.1313 0.1443 0.6224; 0.1212 0.1482 0.8667; 0.0692 0.4058 0.1760; 0.1782 0.4087 0.4434; 0.0637 0.4122 0.6864; 0.1874 0.4115 0.9367; 0.1265 0.6559 0.1220; 0.1149 0.6494 0.3787; 0.1339 0.6445 0.6256; 0.1168 0.6411 0.8732; 0.0686 0.9146 0.1985; 0.1880 0.9166 0.4362; 0.0652 0.9086 0.6784; 0.1886 0.9060 0.9219; 0.3844 0.1386 0.1257; 0.3718 0.1083 0.3748; 0.3847 0.1070 0.6244; 0.3680 0.0986 0.8729; 0.4190 0.3520 0.4077; 0.3156 0.3375 0.6818; 0.4281 0.3408 0.9302; 0.3847 0.6084 0.1231; 0.3718 0.6171 0.3801; 0.3823 0.6037 0.6263; 0.3666 0.6062 0.8738; 0.3206 0.8500 0.1742; 0.4338 0.8446 0.4288; 0.3192 0.8394 0.6791; 0.4378 0.8386 0.9311; 0.6378 0.1434 0.1280; 0.6218 0.1422 0.3802; 0.6346 0.1451 0.6282; 0.6132 0.1443 0.8787; 0.5536 0.4089 0.1758; 0.6750 0.4048 0.4240; 0.5642 0.4080 0.6744; 0.6796 0.4086 0.9267; 0.6320 0.6445 0.1243; 0.6168 0.6458 0.3739; 0.6312 0.6439 0.6228; 0.6176 0.6447 0.8729; 0.5659 0.9157 0.1837; 0.6848 0.9096 0.4304; 0.5662 0.9099 0.6809; 0.6826 0.9117 0.9331; 0.8801 0.1128 0.1306; 0.8678 0.1055 0.3776; 0.8834 0.1048 0.6250; 0.8606 0.1113 0.8720; 0.8130 0.3445 0.1804; 0.9301 0.3424 0.4296; 0.8159 0.3414 0.6782; 0.9345 0.3386 0.9319; 0.8809 0.6043 0.1241; 0.8648 0.6049 0.3738; 0.8812 0.6054 0.6245; 0.8654 0.5976 0.8733; 0.8187 0.8414 0.1754; 0.9329 0.8394 0.4318; 0.8143 0.8392 0.6804; 0.9292 0.8287 0.9246"}}, "notes_on_the_results": {"doubts": ["Of the Hf and Zr that could have eight bonds in the tetragonal cell, fewer keep them in r²SCAN (53%) than in r²SCAN+rVV10 (99%). So that cell has distorted there, and part of the difference between the functionals is one of structure.", "In LDA, the Pbcn phase relaxed to a structure nearer to the polar phase. It ended 0.09 Å rms from the pure polar phase, with 0 atoms over 0.7 Å from its sites, and 5% of the way to another variant of it."]}, "run_times": ["one phase's search with PET-MAD, and its r²SCAN+rVV10 relaxations in our DFT code, 20 runs (95 atoms): 590 to 2,874 s each on 8 vCPUs (AMD EPYC, AMD EPYC 9755, Intel Xeon).", "tighter r²SCAN+rVV10 relaxations of the phases in our DFT code, 15 runs (95 atoms): 66 to 136 s each on 8 vCPUs (AMD EPYC 9755, Intel Xeon 6975P-C).", "r²SCAN+rVV10 single points in our DFT code, with a search for lower electronic states and Bader charges (95 atoms): 2,581 s on 8 vCPUs (AMD EPYC 9755).", "the phases, bands and saddle relaxed again in r²SCAN, in our DFT code, with steps from PET-MAD (95 atoms): 3,668 s on 8 vCPUs (AMD EPYC 9755).", "tighter r²SCAN relaxations of the phases in our DFT code (95 atoms): 306 s on 8 vCPUs (AMD EPYC 9755).", "r²SCAN single points in our DFT code, with a search for lower electronic states (95 atoms): 1,073 s on 8 vCPUs (AMD EPYC 9755).", "the phases, bands and saddle relaxed again in PBEsol, in our DFT code, with steps from PET-MAD (95 atoms): 2,074 s on 8 vCPUs (AMD EPYC 9755).", "tighter PBEsol relaxations of the phases in our DFT code (95 atoms): 260 s on 8 vCPUs (AMD EPYC 9755).", "PBEsol single points in our DFT code, with a search for lower electronic states (95 atoms): 675 s on 8 vCPUs (AMD EPYC 9755).", "the phases, bands and saddle relaxed again in LDA, in our DFT code, with steps from PET-MAD (95 atoms): 3,383 s on 8 vCPUs (AMD EPYC 9755).", "tighter LDA relaxations of the phases in our DFT code (95 atoms): 201 s on 8 vCPUs (AMD EPYC 9755).", "LDA single points in our DFT code, with a search for lower electronic states (95 atoms): 534 s on 8 vCPUs (AMD EPYC 9755).", "HSE06 single points in our DFT code, with a search for lower electronic states, 2 runs (95 atoms): 84 to 92 s each on one H100.", "r²SCAN+rVV10 single points in our DFT code, with a search for lower electronic states, 3 runs (95 atoms): 271 to 428 s each on 8 vCPUs (AMD EPYC 9755, Intel Xeon 6975P-C)."]}